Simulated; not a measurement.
{"formula": "CaAuAl", "space_group": "P2_1/m", "property": "electric field gradients and quadrupole couplings", "method": {"name": "r²SCAN", "program": "dft", "known_error": "These runs use's own PAW data, which differ from the ground state's."}, "notes": ["The gradients are for atoms at rest. Vzz is the tensor's principal value of largest size. A coupling is the size of eQVzz/h, for the isotope's tabulated quadrupole moment Q (Stone, IAEA, INDC(NDS)-0833, 2021). A site's number counts its element's sites in the structure's order.", "Spin–orbit coupling is left out, which can move the gradients at and beside Au. In our tests it moved some heavy elements' by next to nothing, and Bi's in Bi₂Se₃ by over half."], "caution": "The crystal's structure or ground state is in some doubt; see the notes after the results.", "structure": {"cell": {"a": 7.26, "b": 4.37, "c": 12.104, "beta": 91.16}, "sites": [["Ca", "2e", 0.0097, 0.25, 0.3722], ["Ca", "2e", 0.1483, 0.25, 0.0769], ["Ca", "2e", 0.5139, 0.25, 0.2965], ["Au", "2e", 0.2875, 0.25, 0.5716], ["Au", "2e", 0.7166, 0.25, 0.0946], ["Au", "2e", 0.7774, 0.25, 0.7556], ["Al", "2e", 0.1593, 0.25, 0.7967], ["Al", "2e", 0.51, 0.25, 0.9146], ["Al", "2e", 0.6589, 0.25, 0.5432]], "relaxed_in": "r²SCAN", "starting_structure": "a calculated one from the Alexandria database"}, "values": {"sites": {"Ca1": {"Vzz_1e21_V_per_m2": 1.99, "asymmetry": 0.71, "isotope": "43Ca", "quadrupole_coupling_size_MHz": 1.97, "highest_NQR_line_MHz": 0.399}, "Ca2": {"Vzz_1e21_V_per_m2": 2.01, "asymmetry": 0.06, "isotope": "43Ca", "quadrupole_coupling_size_MHz": 1.98, "highest_NQR_line_MHz": 0.424}, "Ca3": {"Vzz_1e21_V_per_m2": 0.98, "asymmetry": 0.48, "isotope": "43Ca", "quadrupole_coupling_size_MHz": 0.968, "highest_NQR_line_MHz": 0.203}, "Au1": {"Vzz_1e21_V_per_m2": 23.8, "asymmetry": 0.25, "Vzz_axis": "at 82° to its shortest bond (to Al)", "isotope": "197Au", "quadrupole_coupling_size_MHz": 314, "highest_NQR_line_MHz": 159}, "Au2": {"Vzz_1e21_V_per_m2": 31.0, "asymmetry": 0.33, "Vzz_axis": "towards a neighbouring Ca", "isotope": "197Au", "quadrupole_coupling_size_MHz": 410, "highest_NQR_line_MHz": 209}, "Au3": {"Vzz_1e21_V_per_m2": 29.0, "asymmetry": 0.21, "Vzz_axis": "along b", "isotope": "197Au", "quadrupole_coupling_size_MHz": 383, "highest_NQR_line_MHz": 193}, "Al1": {"Vzz_1e21_V_per_m2": 0.56, "asymmetry": 0.74, "isotope": "27Al", "quadrupole_coupling_size_MHz": 2.0, "highest_NQR_line_MHz": 0.552}, "Al2": {"Vzz_1e21_V_per_m2": -0.67, "asymmetry": 0.5, "isotope": "27Al", "quadrupole_coupling_size_MHz": 2.38, "highest_NQR_line_MHz": 0.684}, "Al3": {"Vzz_1e21_V_per_m2": 1.52, "asymmetry": 0.51, "isotope": "27Al", "quadrupole_coupling_size_MHz": 5.38, "highest_NQR_line_MHz": 1.54}}}, "ground_state": {"method": "r²SCAN", "program": "dft", "energy_above_hull_meV_per_atom": 31, "magnetic_order": "none"}, "notes_on_the_results": {"notes": ["By Löwdin's projections in the DFT code, Au1's d orbitals hold 9.59 electrons, and dxy + dx²−y² − (dxz + dyz)/2 − dz² is −0.02, with z along the axis of Vzz; Au2's d orbitals hold 9.56 electrons, and dxy + dx²−y² − (dxz + dyz)/2 − dz² is −0.06, with z along the axis of Vzz; Au3's d orbitals hold 9.61 electrons, and dxy + dx²−y² − (dxz + dyz)/2 − dz² is −0.02, with z along the axis of Vzz. These counts move charge from anions to cations, so they compare only between sites with like neighbours, and to about 0.03 electron. A positive imbalance makes Vzz more positive, but uneven p orbitals, which aren't counted, often outweigh it.", "The gradient at Au1, Au2 and Au3 is less sure than the known error says. Those of linear gold(I) were 11 to 38% too small, and those of square-planar gold(III) up to 1.9 mm/s off, most of all where the measured one is near zero.", "At Ca1, Ca2, Ca3, Al1, Al2 and Al3, a coarser mesh of k-points may change the gradient by up to a quarter, or by 0.04 × 10²¹ V/m² where it is small.", "The remaining notes are on the crystal's structure and ground state.", "The crystal lies 31 meV per atom above another structure of this formula, one from the Materials Project in space group Pnma."]}, "run_times": {"this_property": ["r²SCAN single point with electric field gradients (18 atoms, 504 k-points): 79 s on 16 vCPUs (Intel Xeon).", "r²SCAN single point with electric field gradients on a coarser k-mesh as a check (18 atoms, 224 k-points): 47 s on 4 vCPUs (Intel Xeon).", "r²SCAN single point (18 atoms, 224 k-points): 50 s on 16 vCPUs (Intel Xeon).", "Together these used 38 vCPU-minutes."]}}